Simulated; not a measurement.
{"formula": "Zr2MnIr", "space_group": "P4/mmm", "property": "orbital make-up of the electronic states", "method": {"name": "r²SCAN, with Löwdin's projections of the states", "program": "our DFT code", "known_error": "In our tests on 61 crystals, our DFT code and VASP agreed within 0.05 eV on a centre and 1 point on a share nine times in ten, but another choice of orbitals often changes a share by 10 to 60% of itself, and typically moves a centre by 0.1 eV, or by 0.3 for an early metal's d and 0.7 for a metal's p."}, "notes": ["Our DFT code projects the states on free atoms' orbitals, made orthogonal by Löwdin's method, and our own script averages over energy, so counts and shares are approximate.", "A shell's centre is the mean energy of the middle 80% of its filled states, over all its element's atoms, and its marks are the means around their 10% and 90% points. Its count includes its share of the bonds, so a formally empty shell has one too.", "Energies are from the Fermi level, and states are counted down to −12 eV, or −17 for Zr 4d. A shell may have gaps between its marks, so its centre is a mean and needn't be a level. Weight in a distant band can pull a mark far out, and the centre too.", "Densities of states are of both spins, and are converged to about 5%, except beside narrow peaks and in dips. Those at the Fermi level are averaged over about 0.1 eV, so beside a steep edge they take in its tail.", "The rest of the states lies in shells that aren't named, such as most elements' outer s, or in no orbital, as between the atoms. Most metals' empty p shells aren't projected on, so their neighbours' counts and shares take in part of that weight.", "These states are calculated without spin–orbit coupling, which would split Ir 5d.", "The remaining notes are on the crystal's structure and ground state.", "r²SCAN can give a metal moments that are too large, or that the real one lacks, and can choose the wrong order."], "values": {"filled_shells": {"Zr 4d": {"electrons_per_atom": 3.1, "centre_eV": -2.57, "lower_mark_eV": -4.7, "upper_mark_eV": -0.4}, "Mn 3d": {"electrons_per_atom": 5.7, "centre_eV": -2.31, "lower_mark_eV": -3.6, "upper_mark_eV": -0.5}, "Ir 5d": {"electrons_per_atom": 7.9, "centre_eV": -3.45, "lower_mark_eV": -4.6, "upper_mark_eV": -1.9}}, "states_at_the_fermi_level_per_eV_per_atom": 0.84, "mean_states_per_eV_per_atom_in_ranges_from_the_fermi_level": {"−1.5 to 0 eV": 0.68, "−0.3 to 0 eV": 1.06, "0 to 0.3 eV": 0.8, "0 to 1.5 eV": 0.98}, "shares_at_the_fermi_level_percent": {"Zr 4d": 42, "Mn 3d": 29, "Ir 5d": 10, "the rest": 18}, "states_at_the_fermi_level_per_eV_per_atom_of_its_element": {"Zr 4d": 0.71, "Mn 3d": 0.96, "Ir 5d": 0.35}}, "structure": {"cell": {"a": 4.706, "c": 3.227}, "sites": [["Zr", "2e", 0, 0.5, 0.5], ["Mn", "1a", 0, 0, 0], ["Ir", "1c", 0.5, 0.5, 0]], "relaxed_in": "r²SCAN", "starting_structure": "a calculated one from the Alexandria database"}, "ground_state": {"method": "r²SCAN", "program": "our DFT code", "energy_above_hull_meV_per_atom": 134, "magnetic_order": "ferromagnetic"}, "notes_on_the_results": {"notes": ["Within 1.5 eV of the Fermi level the density of states, per eV and atom and averaged over about 0.1 eV, is highest (1.16) at the upper end of that range. Within 1.5 eV of the Fermi level it is lowest (0.41) at −1.10 eV."]}, "run_times": {"this_property": ["Our DFT code, r²SCAN single point with density of states (4 atoms, 704 k-points, 3,920-point k-mesh for the density of states, spin-polarised): 1.8 min on 4 vCPUs (Intel Xeon)."]}}